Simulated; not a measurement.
{"formula": "ZnGeAsP", "space_group": "Cc", "property": "surface energy and band edges", "of": {"face": "(0 1 0)", "termination": "ZnGeAsP, with ZnGeAsP at 1.97 Å beneath it as cut"}, "method": {"name": "r²SCAN on a slab, with HSE06 for the band edges that are marked so", "program": "dft", "known_error": "In our tests on ten faces, ionisation energies were on average 0.4 eV off in HSE06 and 0.8 in r²SCAN, and up to 1.1 and 1.7 too low (MgO), and seven faces' affinities 0.3 and 0.4 eV off on average, and up to 0.9 and 1.2; the surface energy is untested."}, "notes": ["The band edges are the crystal's own, and leave out the face's states in the gap.", "The cut breaks 4.6 Ge–As (2.43 Å) and 4.6 Zn–P (2.36 Å) bonds per nm², for the two new faces together.", "The slab is bare and stoichiometric. A learned potential (PET-OMat) chose its cut and starting positions, from which r²SCAN relaxed it, with its middle held. A reconstruction may have been missed.", "The remaining notes are on the crystal's structure and ground state.", "The gap in r²SCAN is typically 20 to 30% too narrow, by our tests."], "structure": {"cell": {"a": 7.87, "b": 7.863, "c": 6.72, "beta": 125.5}, "sites": [["Zn", "4a", 0, 0.1345, 0], ["Ge", "4a", 0.0136, 0.3798, 0.5001], ["As", "4a", 0.1341, 0.1245, 0.7501], ["P", "4a", 0.1317, 0.3781, 0.2505]], "relaxed_in": "r²SCAN", "starting_structure": "a calculated one from the Open Quantum Materials Database", "slab": {"atoms": 40, "thickness_A": 19.7, "surface_cell": {"a": 6.72, "b": 6.76, "gamma": 108.6}}}, "values": {"surface_energy_J_per_m2": 0.81, "ionisation_energy_eV": 5.21, "electron_affinity_eV": 4.05, "ionisation_energy_hse06_eV": 5.43, "electron_affinity_hse06_eV": 3.82, "gap_at_face_eV": 0.55, "empty_surface_states_below_conduction_bottom_eV": 0.6, "tensile_surface_stress_averaged_over_directions_N_per_m": 0.7, "outer_atoms_move_out_from_slab_middle_A": {"Ge": -0.42, "P": 0.07, "As": 0.38, "Zn": -0.46}}, "ground_state": {"method": "r²SCAN", "program": "dft", "energy_above_hull_meV_per_atom": 3, "magnetic_order": "none"}, "notes_on_the_results": {"notes": ["Another cut of this face gives 0.78 J/m²."]}, "run_times": {"this_property": ["The learned potential PET-OMat, first guess at the structure, which DFT may not use (8 atoms): 10 s on 4 vCPUs (Intel Xeon).", "The learned potential PET-OMat, screening and relaxations of candidate slabs, 3 runs (at most 128 atoms): from 58 s (1 face) to 3.8 min (14 faces) on 16 vCPUs (AMD EPYC), summing to 5.8 min.", "r²SCAN relaxation in a fixed cell, 11 runs (cell with vacuum): from 15 s (24 atoms, 9 k-points, 4 steps) to 3.6 min (40 atoms, 42 k-points, 6 steps) on 16 vCPUs, summing to 11 min.", "r²SCAN single point, 10 runs: from 8 s (8 atoms, 63 k-points) to 34 s (24 atoms, 4 k-points, cell with vacuum) on 4 vCPUs (Intel Xeon), summing to 3.5 min.", "r²SCAN single point, 25 runs: from 9 s (40 atoms, 9 k-points, cell with vacuum) to 13 min (64 atoms, 50 k-points, cell with vacuum) on 16 vCPUs, summing to 40 min.", "r²SCAN single point with band energies, 4 runs (cell with vacuum): from 36 s (40 atoms, 25 k-points, bands at 20 k-points) to 6.9 min (64 atoms, 18 k-points, bands at 22 k-points) on 16 vCPUs, summing to 11 min.", "r²SCAN single point with band energies, 2 runs (8 atoms, bands at 1 k-point): 6 s (45 k-points) and 16 s (100 k-points) on 4 vCPUs (Intel Xeon).", "HSE06 single point with band energies (8 atoms, 100 k-points, bands at 3 k-points): 41 s on 16 vCPUs (AMD EPYC).", "HSE06 single point, 5 runs (cell with vacuum): from 34 s (24 atoms, 4 k-points) to 4.1 min (48 atoms, 6 k-points) on 16 vCPUs, summing to 9.2 min.", "Together these used 21 vCPU-hours.", "These runs were for 6 cuts of its faces together."]}}